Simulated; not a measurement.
{"material": "amorphous Hf₅₈Sr₂₉Al₇Zr₆ oxide", "nominal_atomic_percent": {"Al": 2.62, "Hf": 21.68, "O": 62.62, "Sr": 10.84, "Zr": 2.24}, "how_its_cells_were_made": "The learned potential PET-MAD-S 1.6 cooled 6 melts of about 99 atoms (starting temperature 4200 to 4500 K) at 93 to 99 K/ps, with its pressure corrected to DFT's, to 45% of their starting temperature, and then to 300 K in a few ps. VASP, in r²SCAN+rVV10 without spin, then relaxed each glass's atoms and volume at 0 K. Springs kept the hot anions from pairing. So fast a quench leaves more disorder than a real glass has, and the composition may really crystallise or unmix.", "cell": "Number 1 of 6. One cell's values scatter about the glass's.", "atoms_in_the_cell": {"Al": 2, "Hf": 22, "O": 62, "Sr": 11, "Zr": 2}, "structure": {"method": "A learned potential's quench, last relaxed in r²SCAN+rVV10 by our DFT code.", "cubic_cell_side_angstrom": 11.141, "positions_angstrom": {"Al": [[2.06, 5.85, 10.42], [3.01, 8.63, 0.4]], "Hf": [[5.87, 3.36, 7.19], [6.59, 1.6, 4.15], [9.96, 8.92, 6.4], [6.01, 9.14, 2.26], [7.26, 0.34, 8.15], [10.04, 0.67, 5.48], [3.66, 3.45, 4.81], [8.89, 7.41, 4.05], [3.12, 6.16, 7.24], [2.42, 3.7, 1.71], [0.4, 1.39, 0.54], [7.06, 0.95, 0.03], [1.04, 6.04, 4.93], [4.33, 9.15, 8.26], [0.97, 9.83, 3.34], [10.43, 6.58, 8.94], [6.99, 9.92, 5.31], [9.0, 3.12, 1.83], [4.79, 5.39, 9.89], [4.12, 0.33, 5.87], [8.03, 6.07, 0.96], [0.35, 2.97, 4.07]], "O": [[4.48, 3.94, 2.91], [10.68, 2.42, 6.06], [9.47, 1.41, 0.81], [5.89, 0.85, 9.51], [6.46, 5.28, 10.91], [0.05, 10.52, 6.54], [10.18, 4.79, 8.21], [6.11, 0.55, 6.23], [1.74, 4.01, 5.44], [6.42, 3.26, 5.2], [0.19, 2.95, 1.96], [3.37, 6.86, 11.13], [0.84, 1.3, 9.73], [10.27, 9.43, 4.18], [2.38, 1.87, 0.79], [4.51, 1.63, 4.27], [2.93, 8.21, 7.02], [6.28, 9.56, 8.38], [7.51, 2.89, 0.08], [0.21, 0.71, 4.01], [4.94, 8.03, 3.74], [0.45, 10.84, 1.58], [5.18, 1.68, 0.73], [9.55, 4.73, 0.74], [4.06, 4.34, 0.42], [3.41, 10.9, 7.69], [4.4, 4.74, 6.44], [9.27, 7.26, 2.08], [6.58, 7.55, 1.19], [3.86, 2.23, 6.59], [5.8, 10.74, 3.71], [1.4, 4.62, 0.26], [8.85, 6.67, 10.15], [3.22, 6.41, 5.14], [4.72, 6.96, 8.47], [2.79, 5.1, 9.01], [7.15, 1.94, 2.31], [2.75, 10.39, 4.41], [7.0, 4.95, 7.42], [5.0, 9.39, 6.04], [8.34, 0.02, 9.76], [7.15, 10.32, 1.02], [10.37, 7.11, 5.51], [1.78, 8.62, 1.7], [3.12, 9.33, 9.9], [5.11, 3.64, 9.07], [8.19, 0.38, 4.53], [8.03, 8.26, 5.94], [2.29, 2.54, 3.48], [10.75, 4.93, 4.08], [1.99, 5.32, 2.93], [10.26, 8.46, 8.28], [4.3, 9.45, 1.28], [7.57, 2.29, 7.73], [0.74, 6.93, 10.17], [7.74, 5.98, 4.43], [1.44, 8.02, 4.25], [8.59, 10.56, 6.73], [7.63, 8.96, 3.57], [9.37, 2.65, 3.77], [7.38, 4.57, 2.15], [1.15, 6.08, 7.02]], "Sr": [[7.69, 8.83, 10.19], [4.18, 6.32, 2.33], [9.12, 10.74, 2.39], [8.22, 4.1, 9.37], [3.67, 0.52, 2.3], [6.14, 6.59, 5.99], [3.69, 1.7, 9.81], [0.93, 3.38, 7.8], [8.83, 4.26, 5.73], [1.08, 10.24, 8.71], [0.26, 6.35, 1.56]], "Zr": [[3.39, 8.44, 4.95], [5.85, 3.53, 1.22]]}}, "density": {"method": "The volume that VASP's r²SCAN+rVV10 gave after the learned potential's quench.", "known_error": "It was 4% from the measured density (root mean square) in 45 oxide glasses and dense films.", "g_per_cm3": 7.35}, "thermal_conductivity": {"method": "Calculated by the harmonic theory of Allen and Feldman, in r²SCAN+rVV10 without spin, by our plane-wave PAW DFT code. That relaxed the cell's atoms again at its volume, to 0.003 eV/Å, and found its force constants by perturbation theory, at 500 eV and Γ. They were interpolated to 4×4×4 wavevectors, with the long-ranged forces of the Born charges. A mode's diffusivity sums its couplings to the others by the heat flux, and we gave that sum's delta function a Gaussian's standard deviation of 1 meV, which is four spacings of the lower half of the modes. The modes have Bose–Einstein statistics, and the structure is frozen at every temperature. Anharmonicity, the long free paths of sound waves, any electrons' heat and a film's interfaces are left out.", "known_error": "It usually reads low, and it failed its check on films. For about 55 bulk oxide glasses at room temperature, it gave a median 0.8 of the measured value, and 0.65 to 1.1 for eight in ten. About a quarter of those were measured as diffusivities, which we multiplied by our own heat capacities. For 19 oxide and nitride films the median was 0.8 too, but that range was 0.5 to 1.6, and it predicted the changes between one laboratory's films no better than assuming none. In–Zn and In–Ga–Zn oxides read 0.45 to 0.75, and no oxide of Hf or Zr could be checked. Other temperatures are nearly unchecked, and the cold values can be much lower still, as Si₃N₄'s was at 100 K.", "at_300_k_w_per_m_k": 0.715, "along_x_y_and_z_at_300_k_w_per_m_k": [0.714, 0.755, 0.676], "by_temperature_w_per_m_k": {"100 K": 0.374, "150 K": 0.502, "200 K": 0.598, "250 K": 0.666, "300 K": 0.715, "400 K": 0.775, "500 K": 0.808, "600 K": 0.827}}, "dielectric_response": {"method": "Perturbation theory in r²SCAN+rVV10 by our DFT code, on a shifted 2×2×2 mesh, with the ions' part from the harmonic modes at Γ. One soft mode can dominate that part in a cell.", "known_error": "These weren't themselves checked against measurements. In 356 oxide cells both constants were a median 2% above those of a method in VASP, whose static constant erred by about 25% against measured oxides. That one was 1.6 to 1.8 times too high for five of nine films with much La or Zr, and only 0.4 to 0.6 of the four highest measured constants, those of Nb₂O₅, SrTa₂O₆, LaLuO₃ and a bismuth borate.", "electronic_dielectric_constant": 3.84, "static_dielectric_constant": 16.4, "mean_born_charges_e": {"Al": 2.88, "Hf": 4.65, "O": -2.34, "Sr": 2.54, "Zr": 4.56}}, "run_times": ["r²SCAN+rVV10 relaxation, perturbation theory with a field and Allen–Feldman sums in our DFT code (99 atoms): 772 s on 16 vCPUs (AMD EPYC)."]}